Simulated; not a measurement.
{"formula": "W2B3", "space_group": "Imm2", "property": "Bader charges", "method": {"name": "r²SCAN, with Bader's analysis of the density", "program": "our DFT code", "known_error": "In our tests on over 100 crystals, our DFT code's and VASP's mean charges of an element differed by 0.01 e in the median, and by about 0.3 e at most, in perchlorates, where our DFT code's match a calculation with all the electrons."}, "notes": ["Sites are numbered by element in the order of the structure's list, and are given only where an element's atoms differ by 0.05 e or more.", "A Bader charge is not an oxidation state: in a salt it's usually smaller, and in an alloy it also counts how the atoms share the space.", "Our own script averages the atoms' charges, and gives any maximum of the density on a bond between two like atoms of a non-metal or metalloid to those atoms.", "Electrons between the atoms, as in an electride, count as an atom's unless the density has a maximum there.", "The values leave out spin–orbit coupling."], "structure": {"cell": {"a": 3.034, "b": 3.081, "c": 10.373}, "sites": [["W", "2a", 0, 0, 0], ["W", "2b", 0, 0.5, 0.2444], ["B", "2a", 0, 0, 0.4128], ["B", "2a", 0, 0, 0.5838], ["B", "2b", 0, 0.5, 0.8215]], "relaxed_in": "r²SCAN", "starting_structure": "a calculated one from the Alexandria database"}, "values": {"mean_charges_e": {"W": 1.08, "B": -0.72}, "charges_of_unlike_sites_e": {"W1": 1.13, "W2": 1.04, "B1": -0.65, "B2": -0.83, "B3": -0.69}, "mean_basin_volumes_Å3": {"W": 12.4, "B": 7.9}}, "ground_state": {"method": "r²SCAN", "program": "our DFT code", "energy_above_hull_meV_per_atom": 73, "magnetic_order": "none"}, "run_times": {"this_property": ["Our DFT code, r²SCAN single point with Bader charges (5 atoms, 1,944 k-points): 25 s on 4 vCPUs (AMD EPYC)."]}}